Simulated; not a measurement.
{"formula": "LaAgAl3", "space_group": "Cmcm", "property": "relaxed structure and formation energy", "method": {"name": "r²SCAN", "program": "dft", "known_error": "On alloys and other crystals with few anions or none in our tests, it missed measured formation enthalpies by 0.05 eV per atom and volumes by 1.5% on average. Its competing phases and elements may have used any of our builds. Put on one zero, their energies agreed within 0.13 meV per atom in nine of ten, but about one magnetic run in fifty ended in another state."}, "notes": ["A learned potential took the relaxation's first steps, and DFT finished it. No distortion of lower symmetry was looked for, except any that an order of spins or orbitals brings, so the crystal may be unstable against one.", "The hull is built from a list of measured and predicted phases of these elements, in the same method. Most of those were relaxed by a learned potential and then loosely by DFT, which in a few left the potential's cell as it was.", "In our tests the cohesive energies of 22 transition metals missed by 0.4 eV per atom on average, and a compound carries its elements' errors in proportion.", "The states at the Fermi level are averaged over about 0.1 eV.", "A label such as Al1 counts that element's sites, in the structure's order.", "The formation energy is relative to double hcp La, fcc Ag and fcc Al."], "values": {"formation_energy_eV_per_atom": -0.47, "energy_above_hull_meV_per_atom": 0, "cohesive_energy_eV_per_atom": 3.98, "band_gap_eV": 0.0, "states_at_fermi_level_per_eV_per_atom": 0.34, "unenhanced_sommerfeld_coefficient_mJ_per_K2_per_mol_of_atoms": 0.79, "density_g_per_cm3": 5.18, "volume_Å3_per_atom": 21.02, "magnetic_order": "none", "dimensions_of_bonding": 3, "is_polar": false, "nearest_neighbours_Å": {"Ag–Al": 2.54, "La–Al": 3.27}, "neighbours": {"La": "12 Al at 3.27 to 3.51 Å and 4 Ag (2 at 3.38 and 2 at 3.51 Å)", "Ag": "5 Al (1 at 2.54 and 4 at 2.62 Å) and 4 La (2 at 3.38 and 2 at 3.51 Å)", "Al1": "1 Ag at 2.54 Å, 4 Al at 2.67 Å and 4 La (2 at 3.27 and 2 at 3.31 Å)", "Al2": "2 Ag at 2.62 Å, 5 Al (2 at 2.67, 1 at 2.86 and 2 at 3.07 Å) and 4 La (2 at 3.48 and 2 at 3.51 Å) [1 more Al at 3.45 Å]"}, "shortest_distances_of_other_pairs_Å": {"Ag–Ag": 3.94}, "lowest_mixture_of_other_formulas": [{"formula": "LaAg2Al3", "space_group": "P6/mmm", "share_of_atoms": 0.6, "formation_energy_eV_per_atom": -0.414, "structure_is_from": "Alexandria"}, {"formula": "LaAl3", "space_group": "P6_3/mmc", "share_of_atoms": 0.4, "formation_energy_eV_per_atom": -0.481, "structure_is_from": "the Materials Project"}], "energy_above_that_mixture_meV_per_atom": -29}, "structure": {"cell": {"a": 6.308, "b": 10.858, "c": 6.138}, "sites": [["La", "4c", 0, 0.244, 0.25], ["Ag", "4c", 0, 0.8862, 0.25], ["Al", "4c", 0, 0.6518, 0.25], ["Al", "8e", 0.2732, 0, 0]], "relaxed_in": "r²SCAN", "before_relaxation": {"source": "a calculated one from the Alexandria database", "space_group": "Cmcm", "cell": {"a": 6.368, "b": 10.846, "c": 6.141}, "sites": [["La", "4c", 0, 0.2432, 0.25], ["Ag", "4c", 0, 0.8906, 0.25], ["Al", "4c", 0, 0.6551, 0.25], ["Al", "8e", 0.2786, 0, 0]]}}, "notes_on_the_results": {"notes": ["Another structure of this formula, one built by analogy with a form of PrAgAl₃, in space group I4mm, is level with the crystal, and has nearly the same volume.", "The relaxed crystal is itself among the listed phases, one from Alexandria.", "No lower state came from starting with parallel or opposed spins."]}, "run_times": {"relaxation_and_ground_state": ["The learned potential PET-MAD, first guess at the structure, which DFT may not use (10 atoms): 10 s on 4 vCPUs (Intel Xeon).", "r²SCAN single point, 8 runs (10 atoms): from 9 s (144 k-points, light settings) to 23 s (144 k-points, spin-polarised, light settings) on 4 vCPUs (Intel Xeon), summing to 2.1 min.", "r²SCAN single point, 4 runs (20 atoms, spin-polarised, light settings): from 9 s (72 k-points) to 16 s (108 k-points) on 16 vCPUs (AMD EPYC), summing to 52 s.", "r²SCAN relaxation, 2 runs (10 atoms): 9 s (448 k-points, 3 steps) and 10 s (180 k-points, 6 steps) on 16 vCPUs (AMD EPYC).", "r²SCAN single point with band energies (10 atoms, 240 k-points, bands at 186 k-points): 8 s on 16 vCPUs (AMD EPYC).", "Together these used 30 vCPU-minutes."]}}